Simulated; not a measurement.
{"formula": "K2H7P3O9", "space_group": "P-1", "property": "band gap", "method": {"name": "HSE06, without phonons or spin–orbit coupling, but for the values that name the coupling", "program": "dft"}, "values": {"band_gap_eV": 8.34, "gap_type": "direct", "valence_top_at": "Γ", "conduction_bottom_at": "Γ", "least_direct_gap_eV": 8.34, "band_gap_with_spin_orbit_eV": 8.34}, "structure": {"cell": {"a": 7.601, "b": 8.504, "c": 8.984, "alpha": 78.63, "beta": 67.39, "gamma": 87.57}, "sites": [["K", "2i", 0.0871, 0.0784, 0.152], ["K", "2i", 0.1842, 0.5972, 0.0971], ["H", "2i", 0.1549, 0.5885, 0.5035], ["H", "2i", 0.202, 0.2554, 0.6355], ["H", "2i", 0.2497, 0.9146, 0.4222], ["H", "2i", 0.3531, 0.2949, 0.2503], ["H", "2i", 0.4243, 0.5186, 0.6628], ["H", "2i", 0.4293, 0.9147, 0.6239], ["H", "2i", 0.4485, 0.8228, 0.2101], ["P", "2i", 0.0337, 0.7189, 0.5158], ["P", "2i", 0.3558, 0.3658, 0.7555], ["P", "2i", 0.4398, 0.8955, 0.7785], ["O", "2i", 0.0035, 0.2406, 0.6408], ["O", "2i", 0.1338, 0.3213, 0.3228], ["O", "2i", 0.1521, 0.8601, 0.5299], ["O", "2i", 0.178, 0.3747, 0.9013], ["O", "2i", 0.2465, 0.9078, 0.9072], ["O", "2i", 0.3362, 0.264, 0.6354], ["O", "2i", 0.401, 0.9895, 0.2388], ["O", "2i", 0.4711, 0.7038, 0.2026], ["O", "2i", 0.4933, 0.2825, 0.1878]], "relaxed_in": "r²SCAN", "starting_structure": "a measured one from the Crystallography Open Database"}, "ground_state": {"method": "r²SCAN", "program": "dft", "energy_above_hull_meV_per_atom": 18, "band_gap_eV": 7.28, "magnetic_order": "none"}, "notes_on_the_results": {"notes": ["Spin–orbit coupling doesn't change the gap in r²SCAN on this structure, and so is taken not to change HSE06's."], "on_the_method": {"known_error": "In our tests on 19 crystals other than halides to which it gave over 6 eV, HSE06 missed the measured gap, mostly an edge of absorption, by 0.65 eV on average, and was usually too narrow."}}, "run_times": {"this_property": ["HSE06 single point with band energies (42 atoms, 12 k-points, bands at 9 k-points): 59 s on 16 vCPUs (AMD EPYC).", "r²SCAN+SOC single point with band energies (42 atoms, 3×3×3 k-mesh, with a search for the band edges over many further k-points): 52 s on 16 vCPUs (AMD EPYC).", "Together these used 30 vCPU-minutes.", "Of these, the runs added for a study of the band edges with spin–orbit coupling (methods run: r²SCAN+SOC) used 14 vCPU-minutes.", "A calculation may also rest on runs that weren't added for it."]}}